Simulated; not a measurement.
{"formula": "LiAcPt2Si2", "space_group": "P-3m1", "property": "electric field gradients and quadrupole couplings", "method": {"name": "r²SCAN", "program": "dft", "known_error": "These runs use's own PAW data, which differ from the ground state's."}, "notes": ["The gradients are for atoms at rest. Vzz is the tensor's principal value of largest size. A coupling is the size of eQVzz/h, for the isotope's tabulated quadrupole moment Q (Stone, IAEA, INDC(NDS)-0833, 2021).", "Spin–orbit coupling is left out, which can move the gradients at and beside Pt. In our tests it moved some heavy elements' by next to nothing, and Bi's in Bi₂Se₃ by over half.", "We haven't compared a gradient at Ac and Pt with measurement, so the known error doesn't cover it."], "caution": "Some of these results are doubtful; see the notes after them.", "values": {"sites": {"Li": {"Vzz_1e21_V_per_m2": 0.13, "asymmetry": 0.0, "isotope": "7Li", "quadrupole_coupling_size_MHz": 0.124, "highest_NQR_line_MHz": 0.062}, "Ac": {"Vzz_1e21_V_per_m2": -6.66, "asymmetry": 0.0}, "Pt": {"Vzz_1e21_V_per_m2": 4.34, "asymmetry": 0.0, "Vzz_axis": "along c (towards a neighbouring Si)"}, "Si": {"Vzz_1e21_V_per_m2": -1.94, "asymmetry": 0.0}}}, "structure": {"cell": {"a": 4.237, "c": 7.204}, "sites": [["Li", "1a", 0, 0, 0], ["Ac", "1b", 0, 0, 0.5], ["Pt", "2d", "1/3", "2/3", 0.1389], ["Si", "2d", "1/3", "2/3", 0.8]], "relaxed_in": "r²SCAN", "starting_structure": "a calculated one from the Alexandria database"}, "ground_state": {"method": "r²SCAN", "program": "dft", "energy_above_hull_meV_per_atom": 0, "magnetic_order": "none"}, "notes_on_the_results": {"notes": ["At Pt, a coarser mesh of k-points changes the gradient by 5%.", "By Löwdin's projections in the DFT code, Pt's d orbitals hold 9.01 electrons, and dxy + dx²−y² − (dxz + dyz)/2 − dz² is +0.08, with z along the axis of Vzz. These counts move charge from anions to cations, so they compare only between sites with like neighbours, and to about 0.03 electron. A positive imbalance makes Vzz more positive, but uneven p orbitals, which aren't counted, often outweigh it.", "The gradient at Pt is what is left of large parts that cancel.", "At Li, Ac and Si, a coarser mesh of k-points may change the gradient by up to a quarter, or by 0.04 × 10²¹ V/m² where it is small."]}, "run_times": {"this_property": ["r²SCAN single point with electric field gradients (6 atoms, 4,356 k-points): 3.5 min on 4 vCPUs (Intel Xeon).", "r²SCAN single point with electric field gradients on a coarser k-mesh as a check (6 atoms, 2,025 k-points): 31 s on 4 vCPUs (Intel Xeon).", "r²SCAN single point (6 atoms, 972 k-points): 27 s on 4 vCPUs (Intel Xeon).", "Together these used 18 vCPU-minutes."]}}